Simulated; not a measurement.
{"material": "amorphous C₇₄H₂₆ at 1.792 g/cm³", "nominal_atomic_percent": {"C": 74.0, "H": 26.0}, "how_its_cells_were_made": "Learned potentials (NEPs) cooled 6 melts of about 123 atoms (starting temperature 4000 K) at 140 to 560 K/ps, at the stated density. Of several coolings of each, the amorphous one of lowest energy was annealed by the learned potential PET-MAD. The amorphous ones were 6 from NEP89. VASP, in r²SCAN+rVV10 without spin, then relaxed each glass's atoms at 0 K. Springs hindered gas molecules from forming while it was hot. The density is an input. So fast a quench leaves far more dangling bonds than a real film has, and the composition may really crystallise or unmix.", "cell": "Number 1 of 6. One cell's values scatter about the glass's.", "atoms_in_the_cell": {"C": 91, "H": 32}, "structure": {"method": "A learned potential's quench, last relaxed in r²SCAN+rVV10 by our DFT code.", "cubic_cell_side_angstrom": 10.14, "positions_angstrom": {"C": [[4.02, 4.09, 2.1], [9.76, 7.73, 7.7], [2.39, 7.88, 6.67], [5.14, 7.47, 9.48], [6.12, 5.98, 0.9], [1.92, 1.55, 6.48], [5.4, 7.16, 0.68], [6.43, 5.17, 9.92], [8.34, 6.91, 3.77], [9.0, 8.9, 7.91], [8.88, 2.29, 3.88], [8.1, 5.47, 7.2], [0.02, 4.11, 2.73], [1.33, 2.03, 0.51], [5.46, 8.63, 2.75], [2.36, 0.25, 6.81], [4.7, 6.92, 7.15], [2.08, 6.37, 4.74], [7.04, 1.16, 2.81], [7.84, 1.01, 8.32], [6.85, 5.1, 4.68], [9.43, 2.6, 7.39], [6.4, 3.73, 10.09], [0.83, 1.65, 5.49], [6.11, 9.63, 9.33], [4.58, 3.53, 4.42], [6.09, 5.09, 3.35], [3.28, 2.57, 8.21], [1.11, 5.08, 2.92], [6.65, 5.81, 2.29], [3.23, 8.14, 1.61], [7.68, 0.57, 5.06], [0.03, 0.53, 9.16], [0.71, 9.23, 5.42], [9.9, 8.15, 5.21], [0.8, 4.25, 8.96], [6.19, 5.51, 8.55], [5.39, 6.62, 8.39], [8.17, 3.12, 1.7], [7.77, 6.67, 2.48], [3.63, 7.93, 7.29], [4.77, 8.01, 1.72], [1.76, 5.98, 1.98], [6.94, 0.28, 3.88], [1.58, 5.15, 4.24], [8.0, 2.28, 7.78], [1.75, 9.14, 6.34], [8.02, 2.17, 2.78], [10.04, 3.11, 3.73], [0.2, 3.05, 8.57], [1.97, 6.56, 6.13], [7.18, 2.91, 0.69], [9.32, 7.92, 3.97], [6.52, 0.47, 8.48], [3.52, 1.27, 8.63], [0.8, 0.35, 4.61], [6.79, 4.77, 7.27], [9.63, 1.95, 6.18], [1.75, 5.66, 0.61], [2.47, 7.13, 2.47], [0.2, 1.94, 9.67], [4.92, 8.85, 9.1], [8.39, 7.44, 1.36], [5.03, 6.26, 6.02], [7.92, 6.12, 4.84], [5.28, 3.11, 9.43], [2.52, 7.35, 3.83], [1.99, 4.07, 6.46], [2.37, 2.76, 7.1], [5.1, 3.79, 5.79], [4.13, 3.56, 8.85], [9.54, 7.29, 6.29], [8.61, 1.61, 5.1], [0.91, 2.88, 4.66], [3.28, 0.14, 7.86], [6.09, 9.27, 3.61], [9.15, 4.1, 1.73], [1.6, 4.01, 5.09], [1.96, 3.19, 0.83], [1.51, 4.38, 0.1], [3.95, 9.05, 8.11], [6.92, 3.18, 7.24], [8.55, 6.25, 6.12], [0.91, 5.53, 8.15], [3.05, 3.17, 1.85], [9.03, 0.06, 8.59], [4.93, 4.2, 3.28], [5.94, 5.07, 5.97], [0.23, 6.71, 8.54], [5.98, 2.73, 6.37], [1.72, 5.4, 6.98]], "H": [[9.62, 8.54, 3.14], [7.51, 10.1, 5.94], [8.07, 7.12, 0.37], [0.03, 0.4, 3.85], [5.86, 1.7, 6.06], [1.77, 0.36, 4.08], [3.01, 8.24, 4.21], [3.89, 4.62, 8.75], [4.23, 3.9, 6.44], [9.19, 4.81, 0.92], [1.64, 1.1, 0.97], [2.94, 9.14, 1.95], [8.25, 8.95, 7.12], [6.35, 1.01, 2.0], [4.03, 1.1, 9.57], [5.77, 0.86, 7.81], [3.02, 2.27, 2.46], [0.89, 10.01, 9.22], [5.41, 2.04, 9.44], [9.41, 2.16, 0.08], [4.07, 4.94, 1.43], [9.48, 7.37, 1.42], [4.53, 6.49, 5.09], [7.37, 4.12, 4.72], [8.16, 8.51, 1.45], [6.8, 9.23, 10.06], [1.89, 6.48, 10.06], [3.75, 2.83, 4.38], [6.88, 1.88, 0.6], [2.95, 8.07, 0.56], [8.64, 5.48, 8.13], [9.98, 6.69, 9.55]]}}, "density": {"method": "It's an input.", "g_per_cm3": 1.79}, "pressure": {"method": "The static pressure at that density, in r²SCAN+rVV10 by our DFT code.", "known_error": "It was within 1.5 GPa of VASP's in 19 films. It depends on the quench, and isn't a prediction of a deposited film's stress.", "gpa": -1.5}, "thermal_conductivity": {"method": "Calculated by the harmonic theory of Allen and Feldman, in r²SCAN+rVV10 without spin, by our plane-wave PAW DFT code. That relaxed the cell's atoms again at its volume, to 0.003 eV/Å, and found its force constants by perturbation theory, at 500 eV and the k-point (¼, ¼, ¼). They were interpolated to 4×4×4 wavevectors. The long-ranged forces of the Born charges are left out in this cell, where the filled and empty levels at that k-point, which may be a defect's, lie within 0.5 eV, and the levels there are smeared by 0.05 eV. A mode's diffusivity sums its couplings to the others by the heat flux, and we gave that sum's delta function a Gaussian's standard deviation of 2.5 meV, which is four spacings of the lower half of the modes. The modes have Bose–Einstein statistics, and the structure is frozen at every temperature. Anharmonicity, the long free paths of sound waves, any electrons' heat and a film's interfaces are left out.", "known_error": "It failed its check, and can read far too low. For 17 films of silicon nitride, silicon and carbon at room temperature, it gave a median 0.7 of the measured value, and 0.4 to 1.0 for eight in ten. It told them apart no better than one constant does. Hydrogenated silicon came out at a third of the measured value, and a bulk diamond-like carbon at under a tenth. Three carbon films read 0.8 to 1.5 at room temperature, and 0.4 to 0.9 at 100 K.", "cautions": ["Some of these results are doubtful; see the notes after them."], "at_300_k_w_per_m_k": 1.25, "along_x_y_and_z_at_300_k_w_per_m_k": [1.14, 1.32, 1.29], "by_temperature_w_per_m_k": {"100 K": 0.382, "150 K": 0.639, "200 K": 0.876, "250 K": 1.08, "300 K": 1.25, "400 K": 1.5, "500 K": 1.67, "600 K": 1.79}, "notes_on_the_results": {"cautions": ["In this cell, halving or doubling the Gaussian changes the value at 100 K by 12%."]}}, "run_times": ["r²SCAN+rVV10 relaxation, perturbation theory and Allen–Feldman sums in our DFT code (123 atoms): 539 s on 16 vCPUs (AMD EPYC)."]}